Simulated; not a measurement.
{"formula": "Rb2MgZnCl6", "space_group": "R-3m", "property": "Bader charges", "method": {"name": "r²SCAN+rVV10, with Bader's analysis of the density", "program": "our DFT code", "known_error": "In our tests on over 100 crystals, our DFT code's and VASP's mean charges of an element differed by 0.01 e in the median, and by about 0.3 e at most, in perchlorates, where our DFT code's match a calculation with all the electrons."}, "notes": ["A Bader charge is not an oxidation state: in a salt it's usually smaller, and in an alloy it also counts how the atoms share the space.", "Our own script averages the atoms' charges, and gives any maximum of the density on a bond between two like atoms of a non-metal or metalloid to those atoms.", "The remaining notes are on the crystal's structure and ground state.", "The gap of a halide in r²SCAN+rVV10 is typically 25 to 35% too narrow, by our tests."], "values": {"mean_charges_e": {"Rb": 0.88, "Mg": 1.74, "Zn": 1.24, "Cl": -0.79}, "mean_basin_volumes_Å3": {"Rb": 27.3, "Mg": 5.3, "Zn": 10.1, "Cl": 29.6}}, "structure": {"cell": {"a": 6.994, "c": 35.041}, "sites": [["Rb", "6c", 0, 0, 0.1249], ["Rb", "6c", 0, 0, 0.2908], ["Mg", "3a", 0, 0, 0], ["Mg", "3b", 0, 0, 0.5], ["Zn", "6c", 0, 0, 0.4132], ["Cl", "18h", 0.1612, 0.8388, 0.4566], ["Cl", "18h", 0.1661, 0.8339, 0.6257]], "relaxed_in": "r²SCAN+rVV10", "starting_structure": "a calculated one from the Alexandria database"}, "ground_state": {"method": "r²SCAN+rVV10", "program": "our DFT code", "energy_above_hull_meV_per_atom": 11, "magnetic_order": "none"}, "run_times": {"this_property": ["Our DFT code, r²SCAN+rVV10 single point with Bader charges (20 atoms, 108 k-points): 16 s on 16 vCPUs (Intel Xeon)."]}}